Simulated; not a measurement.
{"formula": "Sr2Si2Se5", "space_group": "P2_1/c", "property": "point defect", "of": {"defect": "Si vacancy", "site": ["Si", "4e", 0.49, 0.0174, 0.6911]}, "method": {"name": "r²SCAN+rVV10 supercell at one k-point, searched from several starting structures in PBEsol, corrected for its size, and set against HSE06's band edges", "program": "VASP 6.6.1, with our DFT code for the band edges and the permittivity, and pydefect 0.10.1 for the correction"}, "notes": ["Charges from +2 to −4 were calculated, in a supercell of 72 atoms whose images lie 12.0 Å apart. There, at one mean-value k-point, away from Γ, VASP relaxed 24 defect structures with PBEsol, and then, with r²SCAN+rVV10, the best at each charge that the defect held. A relaxation stops, often at its first step in the second functional, once it is predicted to gain under 4 meV more in the first or 8 meV in the second, and that gain is counted. One that runs out of steps may have up to 50 meV left. The size correction (after Kumagai and Oba) uses a static permittivity of 10.3 to 12.6 by axis. Of two sites it is on the one that is lowest at a charge of 0, by 0.60 eV in PBEsol. Its other charges were started only there, and on another site its levels may differ.", "The remaining notes are on the crystal's structure and ground state.", "The gap in r²SCAN+rVV10 is typically 20 to 30% too narrow, by our tests."], "structure": {"cell": {"a": 8.367, "b": 12.18, "c": 12.033, "beta": 130.97}, "sites": [["Sr", "4e", 0.0165, 0.1614, 0.4681], ["Sr", "4e", 0.4546, 0.6987, 0.521], ["Si", "4e", 0.161, 0.0507, 0.1583], ["Si", "4e", 0.49, 0.0174, 0.6911], ["Se", "4e", 0.0735, 0.2001, 0.2193], ["Se", "4e", 0.0937, 0.0845, 0.9386], ["Se", "4e", 0.2602, 0.5557, 0.9646], ["Se", "4e", 0.3311, 0.5086, 0.2872], ["Se", "4e", 0.4732, 0.7055, 0.7935]], "relaxed_in": "r²SCAN+rVV10", "starting_structure": "a guess, made by putting other elements into another crystal's structure, and relaxing or resizing it with learned potentials"}, "values": {"host_band_gap_eV": 2.85, "stable_charges": [2, 0, -1, -2, -3, -4], "further_charges_may_be_stable": true, "transition_levels": [{"charges": "+2/0", "above_valence_band_eV": 0.66, "below_conduction_band_eV": 2.19}, {"charges": "0/-1", "above_valence_band_eV": 1.65, "below_conduction_band_eV": 1.2}, {"charges": "-1/-2", "above_valence_band_eV": 1.74, "below_conduction_band_eV": 1.11}, {"charges": "-2/-3", "above_valence_band_eV": 2.2, "below_conduction_band_eV": 0.65}, {"charges": "-3/-4", "above_valence_band_eV": 2.31, "below_conduction_band_eV": 0.53}], "formation_energy_with_fermi_level_at_valence_band_top_eV": {"+2": 0.69, "+1": 1.45, "0": 2.02, "-1": 3.66, "-2": 5.4, "-3": 7.6, "-4": 9.91}, "formation_energy_with_fermi_level_in_mid_gap_eV": 2.02, "growth_for_these_energies": {"favours_the_defect": "most", "chemical_potentials_from_elements_at_0_K_eV": {"Si": -0.21}, "in_equilibrium_with": ["solid SiSe₂ (structure by analogy)", "solid Sr₂SiSe₄ from our own calculations"]}, "opposite_growth": {"chemical_potentials_from_elements_at_0_K_eV": {"Si": 0.0}, "in_equilibrium_with": ["elemental Si"], "adds_to_formation_energy_eV": 0.21}, "unpaired_electrons": {"+2": 0, "0": 0, "-1": 1, "-2": 0, "-3": 1, "-4": 0}, "capture_of_a_carrier": {"charge_before": -1, "captures": "hole", "zero_phonon_line_eV": 1.65, "relaxation_energy_eV": 1.02, "mean_phonon_energy_meV": 16, "huang_rhys_factor": 62.4, "classical_barrier_to_nonradiative_capture_eV": 0.1, "emission_peak_if_radiative_eV": 0.62, "emission_width_at_300_K_eV": 0.55}}, "ground_state": {"method": "r²SCAN+rVV10", "program": "our DFT code", "energy_above_hull_meV_per_atom": 0, "magnetic_order": "none"}, "notes_on_the_results": {"notes": ["Aligned by the mean electrostatic potential, HSE06's valence-band top lies 0.31 eV below r²SCAN+rVV10's, and its conduction-band bottom 0.19 eV above r²SCAN+rVV10's, whose gap is 2.35 eV with the supercell's settings. Unless it is said below, a deep level stays put while those edges move, so its depth changes by that edge's shift.", "The level (+2/0) takes more than one electron at once, but there the charge +1 lies 0.09 eV higher, so near that a negative U isn't shown.", "At a charge of 0, one Se atom nearby moves 1.6 Å towards the site, and then has 1 Si at 2.33 Å and 1 Se at 2.41 Å, and 5 atoms have between them formed 2 Se–Si bonds of 2.33 Å and 1 Se–Se bond of 2.41 Å. At a charge of −1, with one unpaired electron and 85% of the atoms' spin on two Se, one Se atom nearby moves 1.4 Å towards the site, and then has 1 Si at 2.25 Å, and 4 atoms have between them formed 2 Se–Si bonds of 2.25 to 2.34 Å. At a charge of +2, one Se atom nearby moves 2.0 Å, into the empty site, and then has 1 Si at 2.36 Å and 1 Se at 2.43 Å, and 5 atoms have between them formed 1 Se–Si bond of 2.36 Å and 2 Se–Se bonds of 2.43 to 2.58 Å. At a charge of −2, one Se atom nearby moves 1.2 Å towards the site, and then has 1 Si at 2.23 Å, and 4 atoms have between them formed 2 Se–Si bonds of 2.23 to 2.34 Å. At a charge of −3, with one unpaired electron and 78% of the atoms' spin on one Si and two Se, one Si atom nearby moves 1.1 Å towards the site, and then has 3 Se at 2.26 to 2.33 Å and 1 Si at 2.35 Å, while one other Si atom moves 0.8 Å, and 4 atoms have between them formed 2 Se–Si bonds of 2.26 to 2.61 Å.", "At a charge of −1 the defect can capture a hole from the valence-band top, which frees 1.65 eV. The atoms then move, by 6.6 amu^½ Å in mass-weighted distance, and give 1.02 eV to phonons, so the emission peaks at 0.62 eV. Of that relaxation, 0.12 eV is the correction for the cell's size, mostly for the ions' polarisation beyond it. The motion and its forces are only those within the cell. By the forces that set off that motion, the phonons' mean energy is 16 meV, and so the Huang–Rhys factor is 62. That makes the band 0.30 eV wide at half its height in the cold, and 0.55 eV at 300 K. The two states' parabolas cross 0.10 eV up, which is the classical barrier to capture without light. Any error in HSE06's gap passes into these energies. Stiff modes rule the phonons' mean energy, so the Huang–Rhys factor is a lower bound. The hole is taken from its band's edge, though by this method it first traps itself in this crystal, by 0.20 eV, which would lower the zero-phonon line by as much. In our tests in GaN, this method's emission peaks were 0.15 to 0.9 eV too low.", "Two or more of the vacancy's holes can bond the anions around it in many ways, and the search began from few of those. In our tests on cations' vacancies a wider one lowered some states by over 1 eV, and changed the stable charges of 25 of 38, mostly by adding a positive one low in the gap. So at the charges that hold that many holes the energy may be too high, and a stable charge or a level may be missing or wrong. A separate search, for the crystal's doping limits, found this defect lower, with a formation energy at the valence-band top of 4.91 eV at a charge of −2, 7.33 eV at −3 and 9.56 eV at −4, though perhaps on another site. So a stable charge or a level may be missing or wrong here.", "With the Fermi level less than 0.37 eV below the conduction-band bottom its energy is below zero, so it would form until it had pushed the Fermi level back.", "The size correction reaches 2.5 eV, so the energy at a charge of −4 is less sure. The charges −1 and −3 are stable by 0.06 eV at most, which is within this method's error, so they may not all be stable. Its structure at a charge of −4 isn't described here, and may differ by bonds that are broken or made. Only the nearest neighbours are listed, so longer bonds may be left out. HSE06 often makes so wide a gap too narrow, by a few tenths of an eV or, in the widest, by over 2 eV, so levels may lie further from one edge or both than is given, and one just inside the true gap may be missed. The edges' error also passes into the formation energies of charged states, and of those with a shallow or localised carrier."], "on_the_method": {"known_error": "This sort of defect wasn't checked systematically, but donors' levels deeper than 0.1 eV were 0.4 eV from measured ones on average, and anion vacancies' 0.6 eV; formation energies were 0.5 eV off for Schottky and Frenkel pairs, nearly all in halides, and a like calculation of neutral oxygen vacancies was 0.8 eV off."}}, "run_times": {"this_property": ["Our DFT code, r²SCAN single point (36 atoms, 12 k-points): 27 s on 4 vCPUs (AMD EPYC).", "Our DFT code, r²SCAN single point (36 atoms, 54 k-points): 24 s on 16 vCPUs (AMD EPYC).", "Our DFT code, r²SCAN single point with band energies, 4 runs (36 atoms): from 17 s (12 k-points, bands at 15 k-points) to 50 s (12 k-points, bands at 55 k-points) on 16 vCPUs, summing to 2.3 min.", "Our DFT code, HSE06 single point with band energies (36 atoms, 8 k-points, bands at 6 k-points): 12 min on 32 vCPUs (Intel Xeon).", "Our DFT code, r²SCAN DFPT Γ-point phonons, permittivity and Born charges with their ground state (36 atoms, 24 k-points, further k-points of its own for the field's response): 7.5 min on 16 vCPUs (Intel Xeon).", "pydefect, finite-size charge corrections, 26 runs: 2 to 4 s each on 4 vCPUs, summing to 65 s.", "Its runs, timed or not, include those on the perfect crystal, and any on an element, but not those behind its hull of competing phases."]}}